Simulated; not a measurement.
{"formula": "CrNi9Sn2", "space_group": "P4/mmm", "property": "magnetic ground state among collinear orders", "method": {"name": "r²SCAN", "program": "dft", "known_error": "On metals of V to Ni other than oxides and halides in our tests, it told rightly whether a magnet has a net moment or is an antiferromagnet in 82 of 96, made strong magnets' net moments 14% too large on average, and gave moments to 13 of 22 that have no magnetic order. Its competing phases and elements may have used any of our builds. Put on one zero, their energies agreed within 0.13 meV per atom in nine of ten, but about one magnetic run in fifty ended in another state."}, "notes": ["The moments are spins alone, and a site's is that within a sphere whose radius is about 0.4 of its atom's shortest bond.", "A label such as Ni1 counts that element's sites, in the structure's order.", "The values with spin–orbit coupling rest on a further run, with no atom moved and the spins started along c. All the others leave it out.", "The polarisation is averaged over about 0.1 eV.", "Moments that are too large can reverse the polarisation's sign, as they do in iron.", "r²SCAN puts the magnetic metals Cr, Fe and Co too low in energy beside many of their compounds, so one that has been made can seem unstable, most of all where that element is among its competing phases.", "In our tests r²SCAN made most magnetic metals' net moments too large, a few by over half. A weak moment can be several times too large, and even a large one may not be real."], "caution": "Some of these results are doubtful; see the notes after them.", "values": {"magnetic_order": "ferromagnetic", "kind_of_order_is_decided_in_this_method": false, "net_moment_μB_per_formula_unit": 1.87, "magnetisation_T": 0.15, "site_moments_μB": {"Cr": 2.32, "Ni1": -0.16, "Ni4": -0.1}, "spin_polarisation_at_fermi_level_percent": 59, "with_spin_orbit": {"sizes_of_spin_moments_μB": {"Cr": 2.32, "Ni": {"from": 0.01, "to": 0.19}}, "net_spin_moment_μB_per_formula_unit": 1.74}, "without_it_on_the_same_k_points": {"sizes_of_spin_moments_μB": {"Cr": 2.32, "Ni": {"from": 0.01, "to": 0.19}}, "net_spin_moment_μB_per_formula_unit": 1.72}, "list_of_orders": [{"order": "parallel spins", "energy_meV_per_magnetic_atom": 0}, {"order": "spins opposed in none of the Cr–Cr pairs at 3.65 Å and all at 10.84 Å", "energy_meV_per_magnetic_atom": 3.4}, {"order": "spins opposed in 1/4 of the Cr–Cr pairs at 3.65 Å and none at 10.84 Å", "energy_meV_per_magnetic_atom": 26}, {"order": "spins opposed in all of the Cr–Cr pairs at 3.65 Å and all at 10.84 Å", "energy_meV_per_magnetic_atom": 65}]}, "structure": {"cell": {"a": 3.645, "c": 10.836}, "sites": [["Cr", "1a", 0, 0, 0], ["Ni", "1c", 0.5, 0.5, 0], ["Ni", "2e", 0, 0.5, 0.5], ["Ni", "2h", 0.5, 0.5, 0.3284], ["Ni", "4i", 0, 0.5, 0.1544], ["Sn", "2g", 0, 0, 0.3278]], "relaxed_in": "r²SCAN", "starting_structure": "a calculated one from the Alexandria database"}, "ground_state": {"method": "r²SCAN", "program": "dft", "energy_above_hull_meV_per_atom": 25}, "notes_on_the_results": {"notes": ["By their coarse meshes of k-points, the list's energies can be several meV off.", "The magnetic order is undecided, since the lowest states are too close to rank with confidence. One of them has opposed spins and no net moment, and the values are for another.", "This is the lowest state found from eight collinear starts. The list's distances and energies, per Cr, are from rougher runs with fewer k-points, on the structure relaxed from parallel spins. With the full k-points, and relaxed only where that promised a gain, the best other state lies 2.6 meV per Cr higher. The list leaves out further states, from +69 up."]}}